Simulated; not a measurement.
{"series": "Ions by the loss of Br from SnMeₙBr2, in the gas", "what_changes": "the number of Me ligands, n", "about": "These values are gathered from the members' own records, and the series may have further members that aren't given here. A pair of members is compared in the methods that have both. The methods disagree on it if two put it in opposite orders, each by more than any stated margin, and it's otherwise too close to tell if one is within that margin. Signs are counted likewise. A percentage is null where the mean size is within the margin. Agreement between methods doesn't show that they're right.", "quantities": [{"quantity": "the threshold at 0 K of dissociative attachment, with the electron on what is lost, in eV", "methods_and_checks": ["A threshold is the least energy that an electron has to bring for the parts at rest, with no barrier or resonance calculated, and a negative one means that the step gives out energy. Single points in PySCF, in a triple-zeta basis with diffuse functions (quadruple zeta for CCSD(T)), on ωB97X-D3(BJ) structures, with a shared spin–orbit shift and, unless the value is vertical, zero-point energy. A member may never have been made. Each ion has the lowest form that any start reached. Other isomers weren't searched for, and may lie lower. Thresholds of attachment aren't checked against measurements."], "members": [{"member": "e⁻ + SnBr2 → SnBr + Br⁻", "ωB97M-V": 0.01, "PBE0-D3(BJ)": 0.1, "r²SCAN-D4": 0.09, "B2GP-PLYP-D3(BJ)": 0.13, "CCSD(T)": 0.03}, {"member": "e⁻ + SnMeBr2 → SnMeBr + Br⁻", "ωB97M-V": -1.3, "PBE0-D3(BJ)": -1.15, "r²SCAN-D4": -1.1, "B2GP-PLYP-D3(BJ)": -1.26, "CCSD(T)": -1.33}, {"member": "e⁻ + SnMe2Br2 → SnMe2Br + Br⁻", "ωB97M-V": 0.18, "PBE0-D3(BJ)": 0.2, "r²SCAN-D4": 0.12, "B2GP-PLYP-D3(BJ)": 0.24, "CCSD(T)": 0.22}], "agreement": {"margin": 0.05, "all methods": {"on_each_member's_sign": {"agree": 2, "disagree": 0, "too_close_to_tell": 1}, "on_each_pair's_order": {"agree": 2, "disagree": 0, "too_close_to_tell": 1}}, "PBE0-D3(BJ) against ωB97M-V": {"on_each_member's_sign": {"agree": 2, "disagree": 0, "too_close_to_tell": 1}, "on_each_pair's_order": {"agree": 3, "disagree": 0}, "mean_difference": 0.0867, "mean_absolute_difference_as_percent_of_the_mean_size": 17.4, "mean_absolute_difference_in_changes_between_members_as_percent_of_their_mean_size": 8.8}, "r²SCAN-D4 against ωB97M-V": {"on_each_member's_sign": {"agree": 2, "disagree": 0, "too_close_to_tell": 1}, "on_each_pair's_order": {"agree": 2, "disagree": 0, "too_close_to_tell": 1}, "mean_difference": 0.0733, "mean_absolute_difference_as_percent_of_the_mean_size": 22.8, "mean_absolute_difference_in_changes_between_members_as_percent_of_their_mean_size": 17.6}, "B2GP-PLYP-D3(BJ) against ωB97M-V": {"on_each_member's_sign": {"agree": 2, "disagree": 0, "too_close_to_tell": 1}, "on_each_pair's_order": {"agree": 3, "disagree": 0}, "mean_difference": 0.0733, "mean_absolute_difference_as_percent_of_the_mean_size": 14.8, "mean_absolute_difference_in_changes_between_members_as_percent_of_their_mean_size": 5.4}, "CCSD(T) against ωB97M-V": {"on_each_member's_sign": {"agree": 2, "disagree": 0, "too_close_to_tell": 1}, "on_each_pair's_order": {"agree": 3, "disagree": 0}, "mean_difference": 0.01, "mean_absolute_difference_as_percent_of_the_mean_size": 6.0, "mean_absolute_difference_in_changes_between_members_as_percent_of_their_mean_size": 4.7}}}, {"quantity": "the threshold at 0 K of dissociative ionisation, in eV", "methods_and_checks": ["A threshold is the least energy that an electron has to bring for the parts at rest, with no barrier or resonance calculated, and a negative one means that the step gives out energy. Single points in PySCF, in a triple-zeta basis with diffuse functions (quadruple zeta for CCSD(T)), on ωB97X-D3(BJ) structures, with a shared spin–orbit shift and, unless the value is vertical, zero-point energy. A member may never have been made. Each ion has the lowest form that any start reached. Other isomers weren't searched for, and may lie lower. The check that follows covers only the members that are marked as within it. On 16 measured thresholds of dissociative ionisation (of halomethanes, three hydrides and three carbonyls), ωB97M-V is off by a mean of 0.25 eV (2.1%), which passes the limit of 3% that was set beforehand, as do its trends."], "members": [{"member": "e⁻ + SnBr2 → SnBr⁺ + Br + 2 e⁻", "ωB97M-V": 10.34, "PBE0-D3(BJ)": 10.48, "r²SCAN-D4": 10.58, "B2GP-PLYP-D3(BJ)": 10.41, "CCSD(T)": 10.39}, {"member": "e⁻ + SnMeBr2 → SnMeBr⁺ + Br + 2 e⁻", "ωB97M-V": 10.37, "PBE0-D3(BJ)": 10.43, "r²SCAN-D4": 10.49, "B2GP-PLYP-D3(BJ)": 10.38, "CCSD(T)": 10.42}, {"member": "e⁻ + SnMe2Br2 → SnMe2Br⁺ + Br + 2 e⁻", "ωB97M-V": 10.32, "PBE0-D3(BJ)": 10.35, "r²SCAN-D4": 10.42, "B2GP-PLYP-D3(BJ)": 10.35, "CCSD(T)": 10.4}], "agreement": {"margin": 0.05, "all methods": {"on_each_member's_sign": {"agree": 3, "disagree": 0}, "on_each_pair's_order": {"agree": 0, "disagree": 0, "too_close_to_tell": 3}}, "PBE0-D3(BJ) against ωB97M-V": {"on_each_member's_sign": {"agree": 3, "disagree": 0}, "on_each_pair's_order": {"agree": 0, "disagree": 0, "too_close_to_tell": 3}, "mean_difference": 0.0767, "mean_absolute_difference_as_percent_of_the_mean_size": 0.7, "mean_absolute_difference_in_changes_between_members_as_percent_of_their_mean_size": null}, "r²SCAN-D4 against ωB97M-V": {"on_each_member's_sign": {"agree": 3, "disagree": 0}, "on_each_pair's_order": {"agree": 0, "disagree": 0, "too_close_to_tell": 3}, "mean_difference": 0.153, "mean_absolute_difference_as_percent_of_the_mean_size": 1.5, "mean_absolute_difference_in_changes_between_members_as_percent_of_their_mean_size": null}, "B2GP-PLYP-D3(BJ) against ωB97M-V": {"on_each_member's_sign": {"agree": 3, "disagree": 0}, "on_each_pair's_order": {"agree": 0, "disagree": 0, "too_close_to_tell": 3}, "mean_difference": 0.0367, "mean_absolute_difference_as_percent_of_the_mean_size": 0.4, "mean_absolute_difference_in_changes_between_members_as_percent_of_their_mean_size": null}, "CCSD(T) against ωB97M-V": {"on_each_member's_sign": {"agree": 3, "disagree": 0}, "on_each_pair's_order": {"agree": 0, "disagree": 0, "too_close_to_tell": 3}, "mean_difference": 0.06, "mean_absolute_difference_as_percent_of_the_mean_size": 0.6, "mean_absolute_difference_in_changes_between_members_as_percent_of_their_mean_size": null}}}, {"quantity": "the threshold at 0 K of dissociative attachment, with the electron on what remains, in eV", "methods_and_checks": ["A threshold is the least energy that an electron has to bring for the parts at rest, with no barrier or resonance calculated, and a negative one means that the step gives out energy. Single points in PySCF, in a triple-zeta basis with diffuse functions (quadruple zeta for CCSD(T)), on ωB97X-D3(BJ) structures, with a shared spin–orbit shift and, unless the value is vertical, zero-point energy. A member may never have been made. Each ion has the lowest form that any start reached. Other isomers weren't searched for, and may lie lower. Thresholds of attachment aren't checked against measurements."], "members": [{"member": "e⁻ + SnBr2 → SnBr⁻ + Br", "ωB97M-V": 1.87, "PBE0-D3(BJ)": 1.93, "r²SCAN-D4": 1.92, "B2GP-PLYP-D3(BJ)": 2.0, "CCSD(T)": 1.86}, {"member": "e⁻ + SnMeBr2 → SnMeBr⁻ + Br", "ωB97M-V": 0.67, "PBE0-D3(BJ)": 0.82, "r²SCAN-D4": 0.87, "B2GP-PLYP-D3(BJ)": 0.74, "CCSD(T)": 0.65}, {"member": "e⁻ + SnMe2Br2 → SnMe2Br⁻ + Br", "ωB97M-V": 1.03, "PBE0-D3(BJ)": 1.19, "r²SCAN-D4": 1.17, "B2GP-PLYP-D3(BJ)": 1.1, "CCSD(T)": 1.04}], "agreement": {"margin": 0.05, "all methods": {"on_each_member's_sign": {"agree": 3, "disagree": 0}, "on_each_pair's_order": {"agree": 3, "disagree": 0}}, "PBE0-D3(BJ) against ωB97M-V": {"on_each_member's_sign": {"agree": 3, "disagree": 0}, "on_each_pair's_order": {"agree": 3, "disagree": 0}, "mean_difference": 0.123, "mean_absolute_difference_as_percent_of_the_mean_size": 10.4, "mean_absolute_difference_in_changes_between_members_as_percent_of_their_mean_size": 8.3}, "r²SCAN-D4 against ωB97M-V": {"on_each_member's_sign": {"agree": 3, "disagree": 0}, "on_each_pair's_order": {"agree": 3, "disagree": 0}, "mean_difference": 0.13, "mean_absolute_difference_as_percent_of_the_mean_size": 10.9, "mean_absolute_difference_in_changes_between_members_as_percent_of_their_mean_size": 12.5}, "B2GP-PLYP-D3(BJ) against ωB97M-V": {"on_each_member's_sign": {"agree": 3, "disagree": 0}, "on_each_pair's_order": {"agree": 3, "disagree": 0}, "mean_difference": 0.09, "mean_absolute_difference_as_percent_of_the_mean_size": 7.6, "mean_absolute_difference_in_changes_between_members_as_percent_of_their_mean_size": 5.0}, "CCSD(T) against ωB97M-V": {"on_each_member's_sign": {"agree": 3, "disagree": 0}, "on_each_pair's_order": {"agree": 3, "disagree": 0}, "mean_difference": -0.00667, "mean_absolute_difference_as_percent_of_the_mean_size": 1.1, "mean_absolute_difference_in_changes_between_members_as_percent_of_their_mean_size": 2.5}}}]}